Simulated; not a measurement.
{"formula": "ZrRh2Zn", "space_group": "P4/mmm", "property": "relaxed structure and formation energy", "method": {"name": "r²SCAN", "program": "dft", "known_error": "On alloys and other crystals with few anions or none in our tests, it missed measured formation enthalpies by 0.05 eV per atom and volumes by 1.5% on average. Its competing phases and elements may have used any of our builds. Put on one zero, their energies agreed within 0.13 meV per atom in nine of ten, but about one magnetic run in fifty ended in another state."}, "notes": ["A learned potential took the relaxation's first steps, and DFT finished it. No distortion of lower symmetry was looked for, except any that an order of spins or orbitals brings, so the crystal may be unstable against one.", "The hull is built from a list of measured and predicted phases of these elements, in the same method. Most of those were relaxed by a learned potential and then loosely by DFT, which in a few left the potential's cell as it was.", "In our tests the cohesive energies of 22 transition metals missed by 0.4 eV per atom on average, and a compound carries its elements' errors in proportion.", "The states at the Fermi level are averaged over about 0.1 eV.", "The formation energy is relative to ω-Zr (lower in r²SCAN than its usual form), fcc Rh and hcp Zn."], "values": {"formation_energy_eV_per_atom": -0.833, "energy_above_hull_meV_per_atom": 15, "cohesive_energy_eV_per_atom": 5.34, "band_gap_eV": 0.0, "states_at_fermi_level_per_eV_per_atom": 0.15, "unenhanced_sommerfeld_coefficient_mJ_per_K2_per_mol_of_atoms": 0.35, "density_g_per_cm3": 9.89, "volume_Å3_per_atom": 15.21, "magnetic_order": "none", "dimensions_of_bonding": 3, "is_polar": false, "nearest_neighbours_Å": {"Rh–Zn": 2.72, "Zr–Rh": 2.72}, "neighbours": {"Zr": "8 Rh at 2.72 Å, 4 Zn at 2.97 Å and 2 Zr at 3.44 Å", "Rh": "4 Zr at 2.72 Å, 4 Zn at 2.72 Å and 4 Rh at 2.97 Å [cuboctahedron]", "Zn": "8 Rh at 2.72 Å and 4 Zr at 2.97 Å [cuboctahedron]"}, "shortest_distances_of_other_pairs_Å": {"Zn–Zn": 3.44}, "lowest_mixture_of_other_formulas": [{"formula": "ZrRh4Zn3", "space_group": "P4/mmm", "share_of_atoms": 0.462, "formation_energy_eV_per_atom": -0.68, "structure_is_from": "OQMD"}, {"formula": "Zr3Rh5", "space_group": "Cmcm", "share_of_atoms": 0.308, "formation_energy_eV_per_atom": -0.865, "structure_is_from": "the Materials Project"}, {"formula": "ZrRhZn", "space_group": "Cmcm", "share_of_atoms": 0.231, "formation_energy_eV_per_atom": -0.735, "structure_is_from": "Alexandria"}], "energy_above_that_mixture_meV_per_atom": -83}, "structure": {"cell": {"a": 4.203, "c": 3.443}, "sites": [["Zr", "1a", 0, 0, 0], ["Rh", "2e", 0, 0.5, 0.5], ["Zn", "1c", 0.5, 0.5, 0]], "relaxed_in": "r²SCAN", "before_relaxation": {"source": "a calculated one from the Open Quantum Materials Database", "space_group": "P4/mmm", "cell": {"a": 4.242, "c": 3.477}, "sites": [["Zr", "1a", 0, 0, 0], ["Rh", "2e", 0, 0.5, 0.5], ["Zn", "1c", 0.5, 0.5, 0]]}}, "notes_on_the_results": {"notes": ["The crystal lies 15 meV per atom above another structure of this formula, one from the Materials Project in space group Fm-3m. That structure has a formation energy of −0.848 eV per atom and 15.3 Å³ per atom, and is listed with 4 atoms in its primitive cell. On its own mesh of k-points, that structure's gap is zero in r²SCAN.", "No lower state came from starting with parallel spins.", "Its electrons could fill whole bands, but these overlap the next by at least 1.59 eV."]}, "run_times": {"relaxation_and_ground_state": ["The learned potential PET-MAD, first guess at the structure, which DFT may not use (4 atoms): 15 s on 4 vCPUs (AMD EPYC).", "r²SCAN single point, 4 runs (4 atoms): from 6 s (490 k-points, light settings) to 8 s (490 k-points, spin-polarised, light settings) on 4 vCPUs (AMD EPYC), summing to 29 s.", "r²SCAN relaxation (4 atoms, 600 k-points, 4 steps): 12 s on 4 vCPUs (AMD EPYC).", "r²SCAN relaxation (4 atoms, 3,328 k-points, 5 steps): 15 s on 16 vCPUs (AMD EPYC).", "r²SCAN single point with band energies (4 atoms, 686 k-points, bands at 312 k-points): 12 s on 4 vCPUs (AMD EPYC).", "Together these used 8.5 vCPU-minutes."]}}